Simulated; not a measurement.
{"property": "how strain changes a hop's barrier", "host": "bixbyite Y2O3", "formula": "Y2O3", "defect": "La on a site of Y paired with a vacancy of Y", "symbol": "La_Y–v_Y", "method": "Plane-wave PAW DFT, in a supercell of 160 sites with one k-point away from Γ, Gaussian smearing of 0.01 eV and no symmetry, at 0 K and without vibrations, dispersion or spin–orbit coupling. The starts are the lowest form and the highest saddle of the lowest path for long-range travel that a search with elastic bands had found in r²SCAN, without strain and with an older build. That path keeps the vacancy within 5.2 Å of the guest. r²SCAN relaxed the atoms to 0.005 eV/Å without strain, and to 0.01 at each strain of the series. The saddle, to twice those forces, came from a minimum-mode search that tested its curvature and order once but not its ends, and was mostly followed by relaxations across that mode and our own Newton steps along it. HSE06 and PBEsol each moved the atoms again, without strain. Each method has its own lattice and elastic constants, and its cutoff's middle is 570 eV in r²SCAN, 510 eV in HSE06 and 510 eV in PBEsol. Each relaxed cell was searched for lower electronic states. A strained one starts from the unstrained structure and magnetic order, so another form may come lower under strain. Dipoles come from the stress less the perfect supercell's, averaged over the defect's own symmetry. Charged formation energies have Kumagai and Oba's correction, with r²SCAN's static permittivity and its slope in the strain. Their dipoles take the band edge's own slope, in place of the program's estimated offset. A barrier is a plain difference of energies.", "known_error": "This kind missed its check against measurements. The main methods missed five measured migration volumes, all small, by 93% of their mean size on average. Only one was in a host with a gap, germanium, where r²SCAN has the right sign but over twice the size. No saddle's anisotropy was checked. A migration volume can depend on the supercell's size, mostly in oxides and Ge. In r²SCAN a larger supercell changed 13 of 77 migration volumes by over 10% and 0.5 Å³, with a median of 19% among those. Ten of them were among the 32 in oxides, and two among the five in Ge.", "definitions": "Strain and stress are positive in tension. The conventional cell's a lies along x and its b in the plane of x and y, and tensors are listed as xx, yy, zz, yz, xz and xy. The elastic dipole is minus the formation energy's slope in the strain, with the atoms' chemical potentials fixed. The relaxation volume is that energy's slope in the pressure, where 1 Å³ is 6.24 meV/GPa. It's the crystal's change of volume at a fixed number of sites. An atom's listed neighbours are only its nearest, and may leave out bonds that are over about a tenth longer. So these volumes and the series leave out the new site that a vacancy's atom may take elsewhere, which its formation volume and enthalpy would include. A charged defect's values depend on where its electrons go, and have the Fermi level tied to the valence band's top unless they name the conduction band. Where a strain splits either edge, dipoles and slopes take its mean. The barrier is the saddle's energy over the lowest form's, which needn't lie beside it, and leaves out the defect's formation. The migration dipole is the saddle's less the mean over the lowest form's orientations, and a positive migration volume means that pressure raises the barrier. Under biaxial strain the crystal is a film on the named plane with a free face, and under uniaxial stress a bar along the named direction with free sides, both by linear elasticity. Slopes are for the printed orientation under each equivalent plane or direction. The series takes at each sign the one that lowers the energy most, as if the defect could turn, and does so for the form and the saddle separately, so it gives the easiest copy of this hop, which needn't be enough for long-range travel. The barrier's slopes hold only while a strain splits the lowest form's orientations by less than kT.", "notes": ["Another saddle on the path lay within 0.15 eV of this one, and could become the highest under strain.", "Another form lay within 0.15 eV of the lowest, and could fall below it under strain.", "This charge needn't be the stable one at a given Fermi level."], "host_crystal": {"space_group": "Ia-3", "a_b_c_Å": {"r²SCAN": [10.609, 10.609, 10.609], "HSE06": [10.587, 10.587, 10.587], "PBEsol": [10.544, 10.544, 10.544]}, "volume_per_atom_Å3": {"r²SCAN": 14.93, "HSE06": 14.83, "PBEsol": 14.65}, "bulk_modulus_GPa": {"r²SCAN": 149, "HSE06": 149, "PBEsol": 149}, "elastic_constants_in_r²SCAN_GPa": {"C11": 223, "C12": 112, "C44": 75}, "band_gap_eV": {"r²SCAN": 4.67, "HSE06": 5.69, "PBEsol": 4.12}, "gap_under_pressure_meV_per_GPa": {"r²SCAN": 27.2, "HSE06": 28.9, "PBEsol": 25.6}}, "lowest_form": {"charge": -3, "net_spin_μB": 0, "structure_in_r²SCAN": {"point_group_within_0.1_Å": "1", "in_words": "One La has 6 O at 2.24 to 2.53 Å, and lies on a site of Y, which in the perfect crystal has 6 neighbours at a mean 2.28 Å. A site of Y, which in the perfect crystal has 6 neighbours at a mean 2.28 Å, is empty, with 6 O at 2.55 to 2.75 Å from its middle. The host's other largest moves are O by 0.50 Å, O by 0.38 Å, O by 0.37 Å and O by 0.34 Å.", "nearest_atoms_Å": ["La 1.27 0.02 -1.13", "O -0.09 -1.62 -0.47", "O 0.12 1.06 -2.91", "O 0.22 1.89 -0.15", "O 2.60 -1.10 -2.83", "O 3.13 1.41 -0.26", "O 2.75 -1.58 0.16", "O -2.80 -1.73 2.39", "O -2.53 1.51 2.84", "O 0.47 -1.30 2.67", "O -2.99 1.26 -0.43"]}, "Bader_charges_and_volumes_in_r²SCAN": "La +2.08 e and 19.4 Å³; the perfect host's O -1.47 e and 16.2 Å³; the perfect host's Y +2.21 e and 12.9 Å³", "elastic_dipole_eV": {"r²SCAN": [18.8, 21.9, 20.1, 3.1, 5.2, 2.3], "HSE06": [19.3, 22.4, 20.6, 3.0, 5.0, 2.2], "PBEsol": [18.1, 21.0, 19.3, 3.0, 4.9, 2.2]}, "relaxation_volume_Å3": {"r²SCAN": 21.8, "HSE06": 22.4, "PBEsol": 21.0}, "relaxation_volume_with_the_Fermi_level_at_the_conduction_band_Å3": {"r²SCAN": 8.7, "HSE06": 8.5, "PBEsol": 8.7}}, "saddle": {"charge": -3, "net_spin_μB": 0, "structure_in_r²SCAN": {"point_group_within_0.1_Å": "1", "in_words": "One La has 6 O at 2.25 to 2.48 Å, and lies 0.24 Å from a site of Y, which in the perfect crystal has 6 neighbours at a mean 2.28 Å. One Y lies between the sites, with 1 O at 2.00 Å, 2 O at 2.20 to 2.21 Å and 1 O at 2.66 Å. A site of Y, which in the perfect crystal has 6 neighbours at a mean 2.28 Å, is empty, with 2 O at 2.34 to 2.35 Å and 4 O at 2.52 to 2.68 Å from its middle. A site of Y, which in the perfect crystal has 6 neighbours at a mean 2.28 Å, is empty, with 6 O at 2.23 to 2.54 Å from its middle. The host's other largest moves are O by 0.40 Å, O by 0.35 Å, O by 0.35 Å and O by 0.34 Å.", "nearest_atoms_Å": ["Y -0.30 -0.78 -0.18", "La 1.98 1.37 1.14", "O -2.22 -0.22 -0.24", "O 0.24 -0.13 1.85", "O 0.65 -2.65 -0.86", "O 0.66 2.33 -0.40", "O 3.61 2.71 2.14", "O 0.57 -0.46 -2.67", "O 3.05 0.05 -0.49", "O -2.37 -3.09 -0.53", "O 0.53 2.77 2.53", "O 3.19 -0.34 2.48", "O -2.34 -2.74 2.65", "O 0.83 -3.14 2.19", "O -2.56 -0.07 -3.30", "O 0.41 2.75 -3.53", "O -2.43 2.93 -0.52"]}, "Bader_charges_and_volumes_in_r²SCAN": "La +2.02 e and 18.5 Å³; Y +2.17 e and 15.4 Å³", "elastic_dipole_eV": {"r²SCAN": [26.2, 19.7, 12.5, 2.9, 5.0, -7.6], "HSE06": [27.2, 20.8, 13.3, 2.8, 5.0, -7.2], "PBEsol": [25.3, 19.1, 12.0, 2.7, 4.8, -7.3]}, "relaxation_volume_Å3": {"r²SCAN": 21.0, "HSE06": 22.0, "PBEsol": 20.3}, "relaxation_volume_with_the_Fermi_level_at_the_conduction_band_Å3": {"r²SCAN": 7.9, "HSE06": 8.1, "PBEsol": 8.0}}, "hop": {"largest_moves_between_its_ends": "Y by (0.7, 1.6, -1.4) Å", "barrier_eV": {"r²SCAN": 2.78, "HSE06": 2.84, "PBEsol": 2.69}, "migration_dipole_eV": {"r²SCAN": [6.0, -0.5, -7.6, 2.9, 5.0, -7.6], "HSE06": [6.5, 0.0, -7.5, 2.8, 5.0, -7.2], "PBEsol": [5.9, -0.3, -7.4, 2.7, 4.8, -7.3]}, "migration_volume_Å3": {"r²SCAN": -0.8, "HSE06": -0.3, "PBEsol": -0.7}, "slopes_of_the_barrier": {"meV_per_%_of_biaxial_strain": {"(0 0 1)": {"r²SCAN": -132, "HSE06": -138, "PBEsol": -132}, "(0 1 0)": {"r²SCAN": 11, "HSE06": 10, "PBEsol": 12}, "(1 0 0)": {"r²SCAN": 142, "HSE06": 138, "PBEsol": 138}}, "meV_per_%_of_strain_under_uniaxial_stress": {"[1 1 0]": {"r²SCAN": 38, "HSE06": 31, "PBEsol": 34}, "[1 -1 0]": {"r²SCAN": -144, "HSE06": -142, "PBEsol": -140}, "[1 0 -1]": {"r²SCAN": 65, "HSE06": 64, "PBEsol": 62}, "[1 0 1]": {"r²SCAN": -56, "HSE06": -56, "PBEsol": -53}, "[0 1 -1]": {"r²SCAN": 92, "HSE06": 88, "PBEsol": 88}, "[0 1 1]": {"r²SCAN": 22, "HSE06": 22, "PBEsol": 23}}}, "classical_rates_with_an_assumed_prefactor_of_1e13_per_s": {"at_400_°C": {"log10_of_hops_per_s": {"r²SCAN": -7.8, "HSE06": -8.3, "PBEsol": -7.1}, "factor_at_1_GPa_of_pressure": {"r²SCAN": 1.1, "HSE06": 1.0, "PBEsol": 1.1}, "range_of_the_methods_in_decades": 1.1}}}, "agreement_of_the_methods": "Each of the defect's volumes and slopes has 3 methods. Of the 14 that aren't close to zero, they agree on every sign, and their range is a median 4% of the largest size.", "series_in_r²SCAN": {"hydrostatic_pressure": {"volume_change_%": [-1.5, 0.0, 1.5], "pressure_GPa": [2.31, 0.0, -2.16], "lowest_form": {"mean_distance_from_La_to_its_5_nearest_O_Å": [2.362, 2.373, 2.384], "mean_distance_from_an_empty_site_of_Y_to_its_neighbours_Å": [2.607, 2.638, 2.669]}, "saddle": {"mean_distance_from_La_to_its_6_nearest_O_Å": [2.371, 2.38, 2.388], "mean_distance_from_an_empty_site_of_Y_to_its_neighbours_less_any_that_has_left_its_site_Å": [2.446, 2.47, 2.494]}, "barrier_eV": [2.762, 2.777, 2.784]}, "biaxial_strain_on_(0 0 1)_unless_another_is_named": {"strain_%": [-2.0, -1.0, 0.0, 1.0, 2.0], "stress_GPa": [-4.7, -2.29, 0.0, 2.16, 4.2], "volume_change_per_unit_strain": 0.99, "lowest_form": {"plane": ["(0 1 0)", "(0 1 0)", null, "(1 0 0)", "(1 0 0)"], "mean_distance_from_La_to_its_5_nearest_O_Å": [2.366, 2.369, 2.373, 2.384, 2.396], "mean_distance_from_an_empty_site_of_Y_to_its_neighbours_Å": [2.599, 2.619, 2.638, 2.66, 2.681]}, "saddle": {"plane": ["(1 0 0)", "(1 0 0)", null, "(0 0 1)", "(0 0 1)"], "mean_distance_from_La_to_its_6_nearest_O_Å": [2.372, 2.376, 2.38, 2.387, 2.394], "mean_distance_from_an_empty_site_of_Y_to_its_neighbours_less_any_that_has_left_its_site_Å": [2.436, 2.453, 2.47, 2.489, 2.508]}, "barrier_eV": [2.531, 2.661, 2.777, 2.658, 2.521]}, "uniaxial_stress_along_[1 1 0]_unless_another_is_named": {"strain_%": [-1.0, 0.0, 1.0], "stress_GPa": [-1.81, 0.0, 1.76], "volume_change_per_unit_strain": 0.4, "lowest_form": {"direction": ["[1 0 -1]", null, "[1 0 1]"], "mean_distance_from_La_to_its_5_nearest_O_Å": [2.373, 2.373, 2.376], "mean_distance_from_an_empty_site_of_Y_to_its_neighbours_Å": [2.633, 2.638, 2.65]}, "saddle": {"direction": ["[0 1 -1]", null, "[1 -1 0]"], "mean_distance_from_La_to_its_6_nearest_O_Å": [2.379, 2.38, 2.384], "mean_distance_from_an_empty_site_of_Y_to_its_neighbours_less_any_that_has_left_its_site_Å": [2.461, 2.47, 2.476]}, "barrier_eV": [2.76, 2.777, 2.682]}}, "run_times": ["r²SCAN relaxation and search for lower states of the perfect supercell, in the DFT code (160 atoms): 117 s on 16 vCPUs (AMD EPYC).", "r²SCAN relaxation and search for lower states, in the DFT code (159 atoms): 295 s on 16 vCPUs (AMD EPYC 9755).", "r²SCAN relaxations and searches for lower states under strain of the perfect supercell, in the DFT code, 8 runs (160 atoms): 205 to 550 s each on 16 vCPUs (AMD EPYC).", "r²SCAN relaxations and searches for lower states under strain, in the DFT code (159 atoms): 3,704 s on 16 vCPUs (Intel Xeon).", "r²SCAN saddle search and search for lower states, in the DFT code (159 atoms): 734 s on 16 vCPUs (Intel Xeon).", "r²SCAN saddle searches and searches for lower states under strain, in the DFT code (159 atoms): 5,638 s on 16 vCPUs (Intel Xeon).", "HSE06 relaxation and search for lower states of the perfect supercell, in the DFT code (160 atoms): 39 s on one H200.", "HSE06 relaxation and search for lower states, in the DFT code (159 atoms): 40 s on one H100.", "HSE06 saddle search and search for lower states, in the DFT code (159 atoms): 44 s on one H100.", "PBEsol relaxation and search for lower states of the perfect supercell, in the DFT code (160 atoms): 136 s on 8 vCPUs (AMD EPYC).", "PBEsol relaxation and search for lower states, in the DFT code (159 atoms): 311 s on 8 vCPUs (Intel Xeon).", "PBEsol saddle search and search for lower states, in the DFT code (159 atoms): 250 s on 8 vCPUs (AMD EPYC 9755)."]}